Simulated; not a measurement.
{"formula": "DyAu2Al2", "space_group": "P4/nmm", "property": "Bader charges", "method": {"name": "r²SCAN, with Bader's analysis of the density", "program": "our DFT code", "known_error": "In our tests on ten compounds of lanthanides with 4f in the core, our DFT code's charge on the lanthanide was 0.03 to 0.08 e higher than VASP's, and no other element's differed by more."}, "notes": ["Sites are numbered by element in the order of the structure's list, and are given only where an element's atoms differ by 0.05 e or more.", "A Bader charge is not an oxidation state: in a salt it's usually smaller, and in an alloy it also counts how the atoms share the space.", "Our own script averages the atoms' charges, and gives any maximum of the density on a bond between two like atoms of a non-metal or metalloid to those atoms.", "Electrons between the atoms, as in an electride, count as an atom's unless the density has a maximum there.", "The values leave out spin–orbit coupling.", "The remaining notes are on the crystal's structure and ground state.", "Dy is calculated as trivalent, with its 4f electrons held in the core, so their moment and levels are left out. Its PAW file is pslibrary's, regenerated with an added f projector that was set by agreement with VASP.", "The ground state's values with spin–orbit coupling are our DFT code's without it, plus the changes that VASP finds in r²SCAN, since our DFT code can't add it with our PAW files that hold 4f electrons in the core."], "structure": {"origin_choice": 2, "cell": {"a": 4.301, "c": 10.471}, "sites": [["Dy", "2c", 0.25, 0.25, 0.249], ["Au", "2a", 0.75, 0.25, 0], ["Au", "2c", 0.25, 0.25, 0.6338], ["Al", "2b", 0.75, 0.25, 0.5], ["Al", "2c", 0.25, 0.25, 0.8678]], "relaxed_in": "r²SCAN", "starting_structure": "a calculated one from the Open Quantum Materials Database"}, "values": {"mean_charges_e": {"Dy": 1.68, "Au": -2.55, "Al": 1.71}, "charges_of_unlike_sites_e": {"Au1": -1.89, "Au2": -3.21}, "mean_basin_volumes_Å3": {"Dy": 17.7, "Au": 31.4, "Al": 8.1}}, "ground_state": {"method": "r²SCAN", "program": "our DFT code", "energy_above_hull_meV_per_atom": 0, "magnetic_order_without_4f_moments": "none"}, "run_times": {"this_property": ["Our DFT code, r²SCAN single point with Bader charges (10 atoms, 432 k-points): 25 s on 4 vCPUs (AMD EPYC)."]}}